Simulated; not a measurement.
{"formula": "Ta2PtCu", "space_group": "Pmm2", "property": "Bader charges", "method": {"name": "r²SCAN, with Bader's analysis of the density", "program": "our DFT code", "known_error": "In our tests on over 100 crystals, our DFT code's and VASP's mean charges of an element differed by 0.01 e in the median, and by about 0.3 e at most, in perchlorates, where our DFT code's match a calculation with all the electrons."}, "notes": ["Sites are numbered by element in the order of the structure's list, and are given only where an element's atoms differ by 0.05 e or more.", "A Bader charge is not an oxidation state: in a salt it's usually smaller, and in an alloy it also counts how the atoms share the space.", "Our own script averages the atoms' charges, and gives any maximum of the density on a bond between two like atoms of a non-metal or metalloid to those atoms.", "Electrons between the atoms, as in an electride, count as an atom's unless the density has a maximum there.", "The values leave out spin–orbit coupling."], "structure": {"cell": {"a": 3.141, "b": 3.421, "c": 5.887}, "sites": [["Ta", "1a", 0, 0, 0], ["Ta", "1d", 0.5, 0.5, 0.2945], ["Pt", "1a", 0, 0, 0.5371], ["Cu", "1d", 0.5, 0.5, 0.774]], "relaxed_in": "r²SCAN", "starting_structure": "a calculated one from the Alexandria database"}, "values": {"mean_charges_e": {"Ta": 0.8, "Pt": -1.26, "Cu": -0.34}, "charges_of_unlike_sites_e": {"Ta1": 0.68, "Ta2": 0.92}, "mean_basin_volumes_Å3": {"Ta": 15.4, "Pt": 19.6, "Cu": 12.8}}, "ground_state": {"method": "r²SCAN", "program": "our DFT code", "energy_above_hull_meV_per_atom": 87, "magnetic_order": "none"}, "run_times": {"this_property": ["Our DFT code, r²SCAN single point with Bader charges (4 atoms, 3,366 k-points): 56 s on 4 vCPUs (AMD EPYC)."]}}